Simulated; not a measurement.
{"property": "binding energies and charge levels of a defect pair", "host": "silicon", "formula": "Si", "space_group": "Fd-3m", "defect": "Al on a site of Si next to an interstitial Na", "symbol": "Al_Si–Na_i", "method": "The defects' values and the gaps are calculated by DFT, and not measured. The main ones are the hybrid HSE06's, with r²SCAN's beside them where those were obtained. The program is the DFT code, a plane-wave PAW code, at 420 eV, with one mean-value k-point in each supercell. In every functional the cell is held at r²SCAN's lattice, and the host's sites and the distances between them are r²SCAN's. At each charge r²SCAN relaxed many starts in the small cell (sites, bonds made or broken, spins and random moves), and the best of those in the main cell. HSE06 then relaxed the best few at the charges that might be stable, with further starts where a carrier might settle on one atom. In the main cell the lowest states' energies add r²SCAN's change from that k-point to a 2×2×2 mesh. Charged cells have Kumagai and Oba's correction (Phys. Rev. B 89, 195205), by our own code, with the static permittivity. Band edges are the perfect crystal's in the same functional, a hybrid's from a coarse mesh plus r²SCAN's change to a fine one, and they aren't shifted to the measured gap. As a check of the size, r²SCAN's lowest structures were relaxed again in the large cell. There is no spin–orbit coupling, dispersion term or vibrational energy. Each run's spin is collinear and fixed. Open shells with no net spin were tried only on dangling bonds in a covalent crystal, or where some moments had turned over by themselves. Holes on separate anions were mostly tried only with parallel spins, so their net spin is undecided.", "known_error": "Against 60 measured levels of pairs, most of them in Si and none a deep one in an oxide, this method's HSE06 missed by 0.09 eV on average and by at most 0.42, so close levels or spins may be in the wrong order, and 14 of the 60 came out metastable or at or beyond a band's edge. Against 18 measured binding energies HSE06 missed by 0.21 eV on average and by at most 0.74, nearly always binding too strongly. Other functionals' values weren't checked against measurements. Levels in wide-gap oxides and nitrides are probably less sure, since they move with the share of exact exchange. The large cell moved about 95% of r²SCAN's levels and bindings by 0.09 eV or less, though it tends to move a layered host's further. Searching 61 defects again, with three times the random moves, found a lower state in HSE06 for 5 of them, by 0.2 to 0.5 eV, and at 7 of 183 stable charges.", "definitions": "The two parts are nearest neighbours of their kinds of site, and an interstitial lies beside its partner or on an atom beside it. A binding energy is the separate parts' energy less the pair's, so it's positive where they attract. At a fixed charge the parts share it in the cheapest way that their counted states allow, which may leave a hole (h⁺) or an electron (e⁻) to the crystal. At a given Fermi level each has its own stable charge, and electrons come and go at that level. A neutral defect is the lowest of its neutral state and its charged ones with their carriers given to the crystal, at the band's edge or self-trapped. Each charge has the lowest sites, shape and spin that were found for it, so a level may join states on unlike sites. Levels are thermodynamic. Stable charges, structures and unlabelled values are HSE06's. A level at or just beyond an edge is of a localised state, and may lie inside the real gap, above all where HSE06's is too narrow. Another functional's values are for the same charges, from its own valence band, and may lie outside its own gap. They're left out where no such state was obtained in it, or its lowest isn't counted. A state isn't counted if a carrier has over 30% of its weight spread on the far half of the atoms, so shallow, hydrogen-like levels are missing, and such a donor or acceptor shows as charged across the gap. Nor is one in which the host breaks down at an extreme charge, by joining its anions with more holes than the parts bring or by further atoms leaving their sites, though most that have a milder charge's shape do count, as do most pairs with v_O at +2. Such states weren't searched in full. A state's energy is its cell's less the perfect cell's, with its electrons exchanged at the valence band's top and no reservoir for its atoms. Its nearest atoms are in Å from its middle. An atom's moment is the spin in its share of the cell, which can be a neighbour's dangling bond's. A small v is a vacancy.", "notes_with_values_in_HSE06_unless_they_name_another_method": [], "band_gap_eV": {"HSE06": 1.14, "r2SCAN": 0.77}, "binding_energies": {"at_fixed_charge": [{"reaction": "Al_Si(-1) + Na_i(+1) → Al_Si–Na_i(0)", "binding_eV": {"HSE06": 0.62, "r2SCAN": 0.6, "r2SCAN_in_the_large_cell": 0.6}}], "by_fermi_level_in_HSE06": [{"fermi_level": "the valence band's top", "reaction": "Al_Si(-1) + Na_i(+1) → Al_Si–Na_i(0)", "binding_eV": {"HSE06": 0.62}}, {"fermi_level": "mid-gap", "reaction": "Al_Si(-1) + Na_i(+1) → Al_Si–Na_i(0)", "binding_eV": {"HSE06": 0.62}}, {"fermi_level": "the conduction band's bottom", "reaction": "Al_Si(-1) + Na_i(+1) → Al_Si–Na_i(0)", "binding_eV": {"HSE06": 0.62}}], "between_neutral_defects_in_HSE06": {"binding_eV": {"HSE06": 1.76}, "with_their_carriers_in_the_crystal": ["Al_Si(-1)", "Na_i(+1)"]}}, "stable_charges_in_HSE06": [0], "charge_transition_levels": [], "parts_alone": {"Al_Si": {"stable_charges_in_HSE06": [-1], "charge_transition_levels": []}, "Na_i": {"stable_charges_in_HSE06": [1], "charge_transition_levels": []}}, "states": [{"method": "HSE06, with r²SCAN's change to the finer mesh in its energy", "charge": 0, "stable_for_fermi_levels_eV": [0.0, 1.14], "net_spin_μB": 0, "structure": "One Al lies on a 4-fold site of Si, with 4 Si at 2.36 to 2.51 Å and 1 Na at 2.52 Å. One Na lies between the sites, with 1 Al at 2.52 Å and 9 Si at 2.53 to 2.80 Å. Those two atoms are 2.52 Å apart.", "energy_eV": {"HSE06": -1386.28}, "of_which_Kumagai_Oba_correction_eV": 0, "nearest_atoms": ["Al -0.73 0.73 -0.73", "Na 0.73 -0.73 0.73", "Si -2.09 2.09 -2.09", "Si 0.78 -0.79 -2.03", "Si 0.78 2.03 0.79", "Si -2.03 -0.79 0.79", "Si 2.21 -2.21 -0.70", "Si 2.20 0.70 2.21", "Si -0.70 -2.21 2.21", "Si 0.76 -0.76 3.52", "Si 3.52 -0.76 0.76", "Si 0.75 -3.52 0.76"], "next_state_found": {"method": "HSE06, with r²SCAN's change to the finer mesh in its energy", "higher_by_eV": {"HSE06": 0.15}, "net_spin_μB": 0, "structure": "One Al lies on a 4-fold site of Si, with 4 Si at 2.40 to 2.50 Å and 1 Na at 2.78 Å. One Na lies between the sites, with 9 Si at 2.50 to 2.80 Å and 1 Al at 2.78 Å. Those two atoms are 2.78 Å apart."}}], "search": {"charges_tried": [-2, -1, 0, 1, 2], "r2SCAN_relaxations_in_the_small_cell": 288, "r2SCAN_relaxations_in_the_main_cell": 15, "HSE06_relaxations": 2}, "host_crystal": {"lattice": "relaxed in r²SCAN", "primitive_cell_Å": ["0.0000 2.7221 -2.7221", "-2.7221 -2.7221 0.0000", "0.0000 2.7221 2.7221"], "atoms_Å": ["Si -2.0415 0.6805 -2.0416", "Si -0.6805 2.0416 2.0416"], "static_permittivity_in_r2SCAN_xx_yy_zz": [11.7, 11.7, 11.7], "supercells": {"small": {"atoms": 64, "nearest_image_Å": 10.9}, "main": {"atoms": 216, "nearest_image_Å": 16.3, "matrix": [[-3, -6, -3], [-3, 0, 3], [-3, 0, -3]], "k_point": [0.23, -0.23, -0.25]}, "large": {"atoms": 512, "nearest_image_Å": 21.8}}}, "run_times": ["search of many r²SCAN relaxations, four at a time, in the small cell, 9 runs (64 to 65 atoms): 233 to 1,383 s each on 16 vCPUs (AMD EPYC).", "r²SCAN relaxation, in the main cell, 16 runs: 70 to 317 s each on 8 vCPUs (AMD EPYC, Intel Xeon).", "HSE06 band edges, in the primitive cell (2 atoms): 7 s on 32 vCPUs (AMD EPYC).", "r²SCAN band edges, in the primitive cell, 2 runs (2 atoms): 6 to 14 s each on 32 vCPUs (AMD EPYC).", "HSE06 relaxation, in the main cell, 3 runs: 7 to 8 s each on one H100.", "r²SCAN single point, in the main cell on 2×2×2 k-points, 10 runs: 87 to 746 s each on 16 vCPUs (AMD EPYC, Intel Xeon).", "r²SCAN single point, in the main cell, 2 runs: 61 to 77 s each on 8 vCPUs (AMD EPYC).", "r²SCAN relaxation, in the large cell: 113 s on 32 vCPUs (AMD EPYC).", "r²SCAN relaxation, in the large cell: 9 s on one H100."]}